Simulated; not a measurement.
{"formula": "Y3Ga5O12", "space_group": "Ia-3d", "property": "the electronic and static permittivities, Born charges and optical vibrations at Γ", "method": {"name": "the dielectric response, starting from the crystal as relaxed in r²SCAN", "program": "our DFT code", "run_in": "r²SCAN", "as_run": ["Our DFT code calculated the response to a field and the vibrations at Γ by perturbation theory in r²SCAN, for the relaxed crystal."], "by_quantity": ["birefringence: r²SCAN, of the electrons alone, at long wavelengths; in size", "refractive index: r²SCAN, of the electrons alone, at long wavelengths"], "in_general": "Perturbation theory gives the electronic permittivity and, except in most magnets, the Born charges. Where it can't take the ground state's functional, another stands in. Harmonic vibrations give the ions' part. Against measurements, r²SCAN's electronic permittivity was typically 5% off (HSE06's 2%), at worst 31% high or 66% low, and the top frequency 3%. Across 120 crystals, r²SCAN's static permittivity was typically 4% off below 20, and 21% above. Our DFT code gives the electrons' response and force constants. A repeat uses VASP. Our own scripts take slopes where runs give only forces or Berry phases, impose symmetry and sum rules, find the modes, and apply Gonze and Lee's formulas."}, "notes": ["Our DFT code calculated the response to a field and the vibrations at Γ by perturbation theory in r²SCAN, for the relaxed crystal."], "values": {"electronic_permittivity": 3.84, "static_permittivity": 12.5, "refractive_index": 1.959, "birefringence": 0, "lowest_optical_vibration_at_Γ_in_cm⁻¹": 105, "highest_vibration_at_Γ_without_the_longitudinal_shift_in_cm⁻¹": 750, "highest_vibration_at_Γ_with_the_longitudinal_shift_in_cm⁻¹": 750}, "structure": {"cell": {"a": 12.282}, "sites": [["Y", "24c", 0.125, 0, 0.25], ["Ga", "16a", 0, 0, 0], ["Ga", "24d", 0.375, 0, 0.25], ["O", "96h", 0.0276, 0.0552, 0.6499]], "relaxed_in": "r²SCAN", "starting_structure": "a measured one from the Crystallography Open Database"}, "notes_on_the_results": {"notes": ["Electronic permittivity ε∞, with the ions held: 3.84. Well below the gap and above the vibrations, the mean gives a refractive index of 1.959.", "Born charges in e, as means over directions: Y +3.77, Ga1 +3.33, Ga2 +2.77 (principal values +2.59, +2.59 and +3.13), O −2.19 (principal values −2.52, −2.07 and −1.98).", "Static permittivity, with the ions free and the cell held: 12.5. Of the 8.70 that the ions add to the mean, 3.41 comes from the vibration at 324 cm⁻¹ (kinetic energy 51% O, 27% Ga and 22% Y), 0.94 from that at 367 cm⁻¹ (74% O and 23% Ga) and 0.87 from that at 372 cm⁻¹ (71% O and 29% Ga). The lowest vibration that adds 0.1 or more is at 111 cm⁻¹ (75% Ga and 19% O), and adds 0.22. The polar vibrations' mean frequency, weighted by what each adds and taken over inverse squares, is 264 cm⁻¹. That leaves out those under 111 cm⁻¹, which together add only 0.07.", "Optical vibrations at Γ, without the longitudinal shift, run from 105 to 750 cm⁻¹, and number 237. The lowest one's kinetic energy is 64% Y, 24% Ga and 12% O, and the highest one's 89% O. With the field that a long polar wave brings, the polar vibrations reach 717 cm⁻¹ at most, so the highest frequency is still the 750 of one that isn't polar."]}, "run_times": {"this_calculation": ["Our DFT code, r²SCAN DFPT Γ-point phonons, permittivity and Born charges with their ground state (80 atoms, 3×3×3 k-mesh): 1.9 h on 16 vCPUs (Intel Xeon)."]}}